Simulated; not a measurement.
{"formula": "C5H11F4N2P", "space_group": "P-1", "property": "spin–orbit splittings at the band edges", "method": {"name": "r²SCAN with spin–orbit coupling", "program": "dft", "known_error": "In our tests on 11 semiconductors with no atom heavier than tellurium, r²SCAN's split-off energies were typically 5% under the measured ones (in Carrier and Wei, arXiv:cond-mat/0403409), while its gaps are usually too narrow, and its spin splittings have had only one test against measurement (Sakano et al., arXiv:1205.3005)."}, "notes": ["The bands, and so the gap, were made self-consistent with spin–orbit coupling, with no atom moved.", "The crystal has an inversion, which with time reversal keeps every level twofold, so no band's spins are split.", "Coordinates of k are in the reciprocal axes of the conventional cell.", "The remaining notes are on the crystal's structure and ground state.", "In a crystal of molecules, the gap in r²SCAN+rVV10 was typically 35 to 45% narrower than by G₀W₀ in our tests."], "structure": {"cell": {"a": 7.147, "b": 7.329, "c": 8.393, "alpha": 75.88, "beta": 77.75, "gamma": 62.92}, "sites": [["C", "2i", 0.0632, 0.4501, 0.2526], ["C", "2i", 0.1027, 0.2019, 0.722], ["C", "2i", 0.2283, 0.659, 0.612], ["C", "2i", 0.2633, 0.6695, 0.1307], ["C", "2i", 0.2537, 0.3025, 0.6441], ["H", "2i", 0.0629, 0.1421, 0.6332], ["H", "2i", 0.1158, 0.8201, 0.607], ["H", "2i", 0.161, 0.0775, 0.8262], ["H", "2i", 0.2264, 0.7573, 0.0074], ["H", "2i", 0.2863, 0.7654, 0.1989], ["H", "2i", 0.3158, 0.6365, 0.4894], ["H", "2i", 0.3111, 0.2864, 0.5148], ["H", "2i", 0.3395, 0.6204, 0.6996], ["H", "2i", 0.4061, 0.5281, 0.1208], ["H", "2i", 0.3898, 0.2433, 0.7123], ["H", "2i", 0.4069, 0.0154, 0.1199], ["P", "2i", 0.262, 0.1984, 0.1774], ["N", "2i", 0.0875, 0.6248, 0.2186], ["N", "2i", 0.123, 0.5224, 0.6589], ["F", "2i", 0.0655, 0.1818, 0.1191], ["F", "2i", 0.2264, 0.0656, 0.3621], ["F", "2i", 0.2929, 0.3375, -0.0039], ["F", "2i", 0.454, 0.2193, 0.2409]], "relaxed_in": "r²SCAN+rVV10", "starting_structure": "a measured one from the Crystallography Open Database"}, "values": {"r²SCAN_gap_without_the_coupling_eV": 4.0, "r²SCAN_gap_with_the_coupling_eV": 4.0, "valence_top_at": "zone-boundary point k = (0.5, 0, 0)", "conduction_bottom_at": "zone-boundary point k = (0.5, 0, 0)", "valence_spin_splitting_meV": 0, "valence_spin_splitting_coefficient_α_eV_Å": 0, "conduction_spin_splitting_meV": 0, "conduction_spin_splitting_coefficient_α_eV_Å": 0}, "ground_state": {"method": "r²SCAN+rVV10", "program": "dft", "energy_above_hull_meV_per_atom": 162, "magnetic_order": "none"}, "notes_on_the_results": {"notes": ["Without the coupling, neither edge is a threefold level that lies clear of the other bands, so no split-off energy is given.", "The remaining notes are on the crystal's structure and ground state.", "Its volume ends 8% smaller than in the measured structure from which it began. The calculation leaves out thermal and zero-point expansion."]}, "run_times": {"this_property": ["r²SCAN single point, 2 runs (46 atoms): 5 s (36 k-points) and 18 s (120 k-points) on 16 vCPUs (AMD EPYC).", "r²SCAN single point with band energies, 3 runs (46 atoms, 36 k-points): from 10 s (bands at 30 k-points) to 19 s (bands at 130 k-points) on 16 vCPUs (AMD EPYC), summing to 41 s.", "r²SCAN+SOC single point with band energies (46 atoms, 36 k-points, with a search for the band edges over many further k-points): 28 s on 16 vCPUs (AMD EPYC).", "Together these used 25 vCPU-minutes."]}}